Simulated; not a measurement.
{"formula": "LaYTe3", "space_group": "Pnma", "property": "relaxed structure and formation energy", "method": {"name": "r²SCAN+rVV10", "program": "dft"}, "notes": ["A learned potential took the relaxation's first steps, and DFT finished it. No distortion of lower symmetry was looked for, except any that an order of spins or orbitals brings, so the crystal may be unstable against one.", "The values with spin–orbit coupling rest on a further run, with no atom moved. All the others leave it out.", "The hull is built from a list of measured and predicted phases of these elements, in the same method. Most of those were relaxed by a learned potential and then loosely by DFT, which in a few left the potential's cell as it was.", "In our tests the cohesive energies of 22 transition metals missed by 0.4 eV per atom on average, and a compound carries its elements' errors in proportion.", "A label such as Te1 counts that element's sites, in the structure's order.", "The formation energy is relative to double hcp La, hcp Y (ferromagnetic in r²SCAN+rVV10, unlike the real metal; the moments lower that metal by about 40 meV per Y atom) and trigonal Te.", "Its band edges weren't searched for again with spin–orbit coupling, so its gap with that may be too wide. Its two gaps alone don't show whether spin–orbit coupling has inverted the bands.", "With spin–orbit coupling a gap in r²SCAN+rVV10 is usually too narrow, unless the bands are inverted, so it needn't be nearer the real one than the gap without."], "caution": "Some of these results are doubtful; see the notes after them.", "structure": {"cell": {"a": 8.329, "b": 4.468, "c": 17.346}, "sites": [["La", "4c", 0.1356, 0.25, 0.1998], ["Y", "4c", 0.2711, 0.25, 0.9575], ["Te", "4c", 0.0066, 0.25, 0.3947], ["Te", "4c", 0.1555, 0.25, 0.7848], ["Te", "4c", 0.378, 0.25, 0.5614]], "relaxed_in": "r²SCAN+rVV10", "before_relaxation": {"source": "a calculated one from the Alexandria database", "space_group": "Pnma", "cell": {"a": 8.351, "b": 4.489, "c": 17.431}, "sites": [["La", "4c", 0.1361, 0.25, 0.2], ["Y", "4c", 0.2715, 0.25, 0.9576], ["Te", "4c", 0.006, 0.25, 0.3944], ["Te", "4c", 0.1552, 0.25, 0.7848], ["Te", "4c", 0.3794, 0.25, 0.5617]]}}, "values": {"formation_energy_eV_per_atom": -1.774, "energy_above_hull_meV_per_atom": 12, "cohesive_energy_eV_per_atom": 4.99, "band_gap_eV": 0.38, "gap_is_direct": false, "least_direct_gap_eV": 0.46, "density_g_per_cm3": 6.28, "volume_Å3_per_atom": 32.28, "magnetic_order": "none", "formation_energy_with_spin_orbit_eV_per_atom": -1.767, "band_gap_with_spin_orbit_eV": 0.22, "least_direct_gap_with_spin_orbit_eV": 0.22, "dimensions_of_bonding": 3, "is_polar": false, "nearest_neighbours_Å": {"Y–Te": 3.1, "La–Te": 3.19}, "neighbours": {"La": "8 Te at 3.19 to 3.55 Å", "Y": "7 Te at 3.10 to 3.29 Å", "Te1": "3 Y (2 at 3.10 and 1 at 3.23 Å) and 2 La at 3.50 and 3.55 Å", "Te2": "1 Y at 3.15 Å and 4 La (2 at 3.19 and 2 at 3.31 Å)", "Te3": "3 Y (2 at 3.13 and 1 at 3.29 Å) and 2 La at 3.28 Å"}, "lowest_mixture_of_other_formulas": [{"formula": "La3YTe6", "space_group": "Pnnm", "share_of_atoms": 0.667, "formation_energy_eV_per_atom": -1.837, "structure_is_by_analogy": true}, {"formula": "Y2Te3", "space_group": "Fddd", "share_of_atoms": 0.333, "formation_energy_eV_per_atom": -1.685, "structure_is_from": "the Materials Project"}], "energy_above_that_mixture_meV_per_atom": 12}, "notes_on_the_results": {"notes": ["With a gap as narrow as this crystal's, r²SCAN+rVV10 can put the wrong valley lowest, as it does in Ge.", "Through its 8 Te, La shares faces with 4 La and 1 Y, edges with 4 Y, and corners with 4 La and 5 Y. Through its 7 Te, Y shares a face with 1 La, edges with 4 La and 6 Y, and corners with 5 La.", "Another structure of this formula, one from Alexandria in space group Cmcm, lies 7 meV per atom below the crystal. That structure has a formation energy of −1.782 eV per atom and 33.7 Å³ per atom, and is listed with 10 atoms in its primitive cell. On its own mesh of k-points, that structure's gap is 0.4 eV in r²SCAN+rVV10 (a full calculation, which looks between those k-points, may find it up to 1 eV narrower, or closed).", "No moments survive from a start with parallel spins.", "The band gap is indirect, from a point near k = (0.43, 0, 0) to Γ. The least direct gap lies at Γ. Here k is in the reciprocal axes of the conventional cell.", "In r²SCAN+rVV10, a gap as narrow as this crystal's is often half the real one, or less."], "on_the_method": {"known_error": "On compounds with a large volume per atom in our tests, it missed measured formation enthalpies by 0.06 eV per atom and volumes by 1.7% on average. Its competing phases and elements may have used any of our builds. Put on one zero, their energies agreed within 0.13 meV per atom in nine of ten, but about one magnetic run in fifty ended in another state."}}, "run_times": {"relaxation_and_ground_state": ["The learned potential PET-MAD, first guess at the structure, which DFT may not use (20 atoms): 10 s on 4 vCPUs (AMD EPYC).", "r²SCAN+rVV10 single point, 2 runs (20 atoms): 17 s (16 k-points) and 36 s (18 k-points, spin-polarised) on 4 vCPUs (AMD EPYC).", "r²SCAN+rVV10 single point, 2 runs (20 atoms): 13 s (72 k-points) and 16 s (96 k-points) on 16 vCPUs (AMD EPYC).", "r²SCAN+rVV10 relaxation (20 atoms, 30 k-points, 6 steps): 18 s on 16 vCPUs (AMD EPYC).", "r²SCAN+rVV10 single point with band energies, 3 runs (20 atoms, 36 k-points): from 14 s (bands at 15 k-points) to 28 s (bands at 67 k-points) on 16 vCPUs (AMD EPYC), summing to 59 s.", "r²SCAN+rVV10+SOC single point with band energies, 2 runs (20 atoms, 16 k-points, bands at 13 k-points): 22 to 31 s each on 16 vCPUs (AMD EPYC).", "Together these used 47 vCPU-minutes."]}}